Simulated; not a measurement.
{"formula": "Sr2Pt6AlB", "space_group": "R-3m", "property": "plasma frequency and Fermi velocity", "method": {"name": "r²SCAN", "program": "The DFT code and BoltzTraP2 26.3.1", "known_error": "In our tests on 28 metals, its plasma frequencies missed the measured ones by 13% in the median and were mostly too high, most of all in the magnets Fe and FeSn, at 1.7 and 2.6 times the measured."}, "notes": ["BoltzTraP2 interpolated the bands from 366 irreducible k-points. The sums over the Fermi surface are at 300 K, without spin–orbit coupling. The plasma frequency is Drude's, unscreened. All electrons are taken to have one mean free path λ, which isn't calculated. Correlations that make electrons heavier are left out."], "structure": {"cell": {"a": 5.813, "c": 18.937}, "sites": [["Sr", "6c", 0, 0, 0.2867], ["Pt", "18h", 0.1558, 0.8442, 0.1064], ["Al", "3a", 0, 0, 0], ["B", "3b", 0, 0, 0.5]], "relaxed_in": "r²SCAN", "starting_structure": "a calculated one from the Alexandria database"}, "values": {"plasma_frequency_eV": 3.63, "rms_fermi_velocity_1e5_m_per_s": 5.43, "resistivity_times_mean_free_path_1e-16_ohm_m2": 21.2, "lowest_plasma_frequency_eV": 2.69, "highest_plasma_frequency_eV": 4.02, "resistivity_times_mean_free_path_along_best_axis_1e-16_ohm_m2": 18.1, "resistivity_times_mean_free_path_along_worst_axis_1e-16_ohm_m2": 32.4}, "ground_state": {"method": "r²SCAN", "program": "dft", "energy_above_hull_meV_per_atom": 72, "magnetic_order": "none"}, "notes_on_the_results": {"notes": ["The plasma frequency is 4.02 eV in the ab plane and 2.69 along c, with a root mean square of 3.63. On their own k-mesh, these sums have 0.32 states per eV and atom at the Fermi level.", "The resistivity times λ is 18.1 × 10⁻¹⁶ Ω m² in the ab plane and 32.4 along c, with a harmonic mean of 21.2."]}, "run_times": {"this_property": ["r²SCAN single point with band energies (10 atoms, 245 k-points, bands at 55 k-points): 34 s on 4 vCPUs (Intel Xeon).", "r²SCAN single point with band energies, 4 runs (10 atoms, 245 k-points): from 7 s (bands at 144 k-points) to 16 s (bands at 320 k-points) on 16 vCPUs (AMD EPYC), summing to 52 s.", "BoltzTraP2, band interpolation and Boltzmann transport, 3 runs (10 atoms, 6 bands): from 4 s (55 irreducible k-points) to 5 s (144 irreducible k-points) on 4 vCPUs (AMD EPYC), summing to 13 s.", "Together these used 17 vCPU-minutes."]}}